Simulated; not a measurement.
{"formula": "ScZr2NbO", "space_group": "P4/mmm", "property": "electric field gradients and quadrupole couplings", "method": {"name": "r²SCAN", "program": "dft", "known_error": "In our tests on 74 crystals, 83 quadrupole couplings of various elements lay typically 10% from the measured ones, and within 25% four times in five, though small ones can be far off."}, "notes": ["The gradients are for atoms at rest. Vzz is the tensor's principal value of largest size. A coupling is the size of eQVzz/h, for the isotope's tabulated quadrupole moment Q (Stone, IAEA, INDC(NDS)-0833, 2021)."], "caution": "Some of these results are doubtful; see the notes after them.", "structure": {"cell": {"a": 4.559, "c": 4.257}, "sites": [["Sc", "1a", 0, 0, 0], ["Zr", "2e", 0, 0.5, 0.5], ["Nb", "1c", 0.5, 0.5, 0], ["O", "1b", 0, 0, 0.5]], "relaxed_in": "r²SCAN", "starting_structure": "a calculated one from the Alexandria database"}, "values": {"sites": {"Sc": {"Vzz_1e21_V_per_m2": -1.8, "asymmetry": 0.0, "isotope": "45Sc", "quadrupole_coupling_size_MHz": 9.59, "highest_NQR_line_MHz": 2.06}, "Zr": {"Vzz_1e21_V_per_m2": -2.45, "asymmetry": 0.15, "isotope": "91Zr", "quadrupole_coupling_size_MHz": 10.4, "highest_NQR_line_MHz": 3.11}, "Nb": {"Vzz_1e21_V_per_m2": 2.24, "asymmetry": 0.0, "Vzz_axis": "along c", "isotope": "93Nb", "quadrupole_coupling_size_MHz": 17.4, "highest_NQR_line_MHz": 2.89}, "O": {"Vzz_1e21_V_per_m2": -2.19, "asymmetry": 0.0, "isotope": "17O", "quadrupole_coupling_size_MHz": 1.36, "highest_NQR_line_MHz": 0.407}}}, "ground_state": {"method": "r²SCAN", "program": "dft", "energy_above_hull_meV_per_atom": 109, "magnetic_order": "none"}, "notes_on_the_results": {"notes": ["By Löwdin's projections, Nb's d orbitals hold 4.41 electrons, and dxy + dx²−y² − (dxz + dyz)/2 − dz² is +0.06, with z along the axis of Vzz. These counts move charge from anions to cations, so they compare only between sites with like neighbours, and to about 0.03 electron. A positive imbalance makes Vzz more positive, but uneven p orbitals, which aren't counted, often outweigh it.", "At Sc, Zr and O, a coarser mesh of k-points may change the gradient by up to a quarter, or by 0.04 × 10²¹ V/m² where it is small."]}, "run_times": {"this_property": ["r²SCAN single point with electric field gradients, 2 runs (5 atoms): 17 s (1,960 k-points) and 26 s (4,212 k-points) on 4 vCPUs.", "r²SCAN single point (5 atoms, 972 k-points): 18 s on 4 vCPUs (Intel Xeon).", "Together these used 4.1 vCPU-minutes."]}}